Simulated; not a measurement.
{"formula": "Y6Ru5Au", "space_group": "Immm", "property": "relaxed structure and formation energy", "method": {"name": "r²SCAN", "program": "dft", "known_error": "On alloys and other crystals with few anions or none in our tests, it missed measured formation enthalpies by 0.05 eV per atom and volumes by 1.5% on average. Its competing phases and elements may have used any of our builds. Put on one zero, their energies agreed within 0.13 meV per atom in nine of ten, but about one magnetic run in fifty ended in another state."}, "notes": ["A learned potential took the relaxation's first steps, and DFT finished it. No distortion of lower symmetry was looked for, except any that an order of spins or orbitals brings, so the crystal may be unstable against one.", "The values with spin–orbit coupling rest on a further run, with no atom moved. All the others leave it out.", "The hull is built from a list of measured and predicted phases of these elements, in the same method. Most of those were relaxed by a learned potential and then loosely by DFT, which in a few left the potential's cell as it was.", "In our tests the cohesive energies of 22 transition metals missed by 0.4 eV per atom on average, and a compound carries its elements' errors in proportion.", "The states at the Fermi level are averaged over about 0.1 eV.", "A label such as Y1 counts that element's sites, in the structure's order.", "The formation energy is relative to hcp Y (ferromagnetic in r²SCAN, unlike the real metal; the moments lower that metal by about 40 meV per Y atom), hcp Ru and fcc Au.", "Our list of phases has no other structure of this formula, so none was compared."], "values": {"formation_energy_eV_per_atom": -0.423, "energy_above_hull_meV_per_atom": 17, "cohesive_energy_eV_per_atom": 5.39, "band_gap_eV": 0.0, "states_at_fermi_level_per_eV_per_atom": 0.51, "unenhanced_sommerfeld_coefficient_mJ_per_K2_per_mol_of_atoms": 1.2, "density_g_per_cm3": 8.53, "volume_Å3_per_atom": 20.05, "magnetic_order": "none", "formation_energy_with_spin_orbit_eV_per_atom": -0.426, "band_gap_with_spin_orbit_eV": 0.0, "states_at_fermi_level_with_spin_orbit_per_eV_per_atom": 0.51, "dimensions_of_bonding": 3, "is_polar": false, "nearest_neighbours_Å": {"Y–Ru": 2.9, "Y–Au": 3.01}, "neighbours": {"Y1": "6 Ru (2 at 2.92, 2 at 2.93 and 2 at 2.99 Å), 2 Au at 3.01 Å and 6 Y (1 at 3.30, 4 at 3.45 and 1 at 3.58 Å)", "Y2": "7 Ru at 2.90 to 2.99 Å, 1 Au at 3.02 Å and 6 Y at 3.34 to 3.51 Å", "Ru1": "8 Y (4 at 2.93 and 4 at 2.98 Å), 4 Ru at 3.41 Å and 2 Au at 3.44 Å", "Ru2": "8 Y (2 at 2.92, 2 at 2.94 and 4 at 2.95 Å) and 6 Ru (2 at 3.41, 2 at 3.43 and 2 at 3.44 Å)", "Ru3": "8 Y (2 at 2.90 and 6 at 2.99 Å), 2 Au at 3.41 Å and 4 Ru (2 at 3.43 and 2 at 3.44 Å)", "Au": "8 Y (4 at 3.01 and 4 at 3.02 Å) and 6 Ru (4 at 3.41 and 2 at 3.44 Å)"}, "lowest_mixture_of_other_formulas": [{"formula": "Y3Ru2Au", "space_group": "P4/mmm", "share_of_atoms": 0.5, "formation_energy_eV_per_atom": -0.554, "structure_is_from": "Alexandria"}, {"formula": "Y3Ru2", "space_group": "I4/mmm", "share_of_atoms": 0.312, "formation_energy_eV_per_atom": -0.331, "structure_is_by_analogy": true}, {"formula": "YRu2", "space_group": "P6_3/mmc", "share_of_atoms": 0.188, "formation_energy_eV_per_atom": -0.314, "structure_is_from": "the Materials Project"}], "energy_above_that_mixture_meV_per_atom": 17}, "structure": {"cell": {"a": 4.839, "b": 6.879, "c": 14.454}, "sites": [["Y", "4g", 0, 0.2401, 0], ["Y", "8l", 0, 0.2552, 0.3298], ["Ru", "2b", 0, 0.5, 0.5], ["Ru", "4i", 0, 0, 0.1662], ["Ru", "4j", 0.5, 0, 0.3339], ["Au", "2c", 0.5, 0.5, 0]], "relaxed_in": "r²SCAN", "before_relaxation": {"source": "a guess, made by putting other elements into another crystal's structure, and relaxing or resizing it with learned potentials", "space_group": "Immm", "cell": {"a": 4.819, "b": 6.873, "c": 14.405}, "sites": [["Y", "4g", 0, 0.2392, 0], ["Y", "8l", 0, 0.2552, 0.3299], ["Ru", "2b", 0, 0.5, 0.5], ["Ru", "4i", 0, 0, 0.1664], ["Ru", "4j", 0.5, 0, 0.3356], ["Au", "2c", 0.5, 0.5, 0]]}}, "notes_on_the_results": {"notes": ["The relaxed crystal is itself among the listed phases, one built by analogy with a form of Sc₆Ru₅Au.", "No lower state came from starting with parallel or opposed spins."]}, "run_times": {"relaxation_and_ground_state": ["The learned potential PET-MAD, first guess at the structure, which DFT may not use (12 atoms): 11 s on 4 vCPUs (AMD EPYC).", "r²SCAN single point, 8 runs (12 atoms): from 11 s (192 k-points, light settings) to 24 s (135 k-points, spin-polarised, light settings) on 4 vCPUs (AMD EPYC), summing to 2.3 min.", "r²SCAN single point, 5 runs: from 10 s (12 atoms, 432 k-points) to 36 s (24 atoms, 96 k-points, spin-polarised, light settings) on 16 vCPUs (AMD EPYC), summing to 2.2 min.", "r²SCAN relaxation (12 atoms, 160 k-points, 5 steps): 13 s on 16 vCPUs (AMD EPYC).", "r²SCAN single point with band energies (12 atoms, 192 k-points, bands at 175 k-points): 11 s on 16 vCPUs (AMD EPYC).", "r²SCAN single point with density of states (12 atoms, 72 k-points, 576-point k-mesh for the density of states): 12 s on 16 vCPUs (AMD EPYC).", "r²SCAN+SOC single point with density of states (12 atoms, 72 k-points, 576-point k-mesh for the density of states): 30 s on 16 vCPUs (AMD EPYC).", "Together these used 62 vCPU-minutes."]}}